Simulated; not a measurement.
{"formula": "Tl2NiI4Br2", "space_group": "C2/m", "property": "one free layer's structure and bands, and the energy to peel it off the crystal", "method": {"name": "r²SCAN+U+rVV10 (U = 2.4 eV on Ni), with HSE06 for the gap that is marked so", "program": "dft", "known_error": "Layers with moments or a Hubbard U are all but untested against measurement, and in our tests of r²SCAN+rVV10 on others its exfoliation energies lay within the wide scatter of measurements for three crystals and 35% under the one measurement for a fourth, the gaps of 11 monolayers were on average a fifth narrower than tunnelling spectra give on a substrate (which itself narrows them), and the ionisation energies of three dichalcogenides were within 0.15 eV of the usual values on a substrate, so that with the narrow gaps their affinities came out 0.4 to 0.6 eV too large, while wide-gap BN's ionisation energy was 1.5 eV too small. Those tests were all without HSE06."}, "notes": ["The gap is called direct or indirect in the zone of the layer's magnetic cell.", "Here k is in the reciprocal vectors of the layer's cell.", "The layer's gap and levels depend on the Hubbard U, and on the program: in our tests on three such layers, two programs' gaps differed by 0.03 to 0.5 eV.", "The layer's other figures leave out spin–orbit coupling.", "The free layer keeps the order of spins that it has within the crystal, and no other was tried.", "The layer was relaxed with about 14 Å of vacuum between its images, keeping its symmetry, and wasn't tested for distortions or unstable vibrations. Its cell is converged to about 0.3% by its stress, with any steps made between relaxations in fixed cells.", "The space group and the ground state are the bulk crystal's, as are the sizes of the errors in the later notes, though their warnings about the method hold for the layer too.", "The remaining notes are on the crystal's structure and ground state.", "The ground state's two gaps alone don't show whether spin–orbit coupling has inverted the bands.", "r²SCAN+U+rVV10 can choose the wrong magnetic order, or give one to a crystal that really has none."], "caution": "Some of these results are doubtful; see the notes after them.", "structure": {"free_layer": {"layer_group_in_its_standard_setting": "c2/m11", "cell": {"a": 7.568, "b": 11.897, "gamma": 99.68}, "columns": ["element", "x", "y", "height_Å", "moment_within_its_sphere_μB"], "atoms": [["Tl", 0.4769, 0.8409, -1.132, 0.0], ["Tl", 0.9769, 0.3409, -1.132, 0.0], ["Tl", 0.0231, 0.6591, 1.132, 0.0], ["Tl", 0.5231, 0.1591, 1.132, 0.0], ["Ni", 0.0, 0.0, 0.0, 1.54], ["Ni", 0.5, 0.5, 0.0, -1.54], ["I", 0.2372, 0.0881, -1.975, 0.0], ["I", 0.7372, 0.5881, -1.975, 0.0], ["I", 0.4861, 0.3368, -1.972, 0.01], ["I", 0.9861, 0.8368, -1.972, -0.01], ["I", 0.0139, 0.1632, 1.972, -0.01], ["I", 0.5139, 0.6632, 1.972, 0.01], ["I", 0.2628, 0.4119, 1.975, 0.0], ["I", 0.7628, 0.9119, 1.975, 0.0], ["Br", 0.2547, 0.5816, -1.194, -0.04], ["Br", 0.7547, 0.0816, -1.194, 0.04], ["Br", 0.2453, 0.9184, 1.194, 0.04], ["Br", 0.7453, 0.4184, 1.194, -0.04]], "relaxed_in": "r²SCAN+U+rVV10 (U = 2.4 eV on Ni)"}, "bulk_crystal": {"cell": {"a": 13.546, "b": 6.465, "c": 8.52, "beta": 126.35}, "sites": [["Tl", "4i", 0.2375, 0, 0.7898], ["Ni", "2a", 0, 0, 0], ["I", "8j", 0.0414, 0.2524, 0.2954], ["Br", "4i", 0.226, 0, 0.1537]], "relaxed_in": "r²SCAN+U+rVV10 (U = 2.4 eV on Ni)", "starting_structure": "a calculated one from the Alexandria database"}}, "values": {"exfoliation_energy_meV_per_Å2": 18.8, "exfoliation_energy_meV_per_atom": 91, "layer_band_gap_eV": 0.06, "layer_gap_is_direct": null, "layer_least_direct_gap_eV": 0.07, "layer_least_direct_gap_at": "k = (0.5, 0)", "layer_band_gap_hse06_eV": 0.38, "layer_band_gap_with_spin_orbit_eV": 0.0, "layer_ionisation_energy_eV": 5.53, "layer_electron_affinity_eV": 5.47, "layer_magnetic_order": "antiferromagnetic", "layer_thickness_between_outermost_nuclei_Å": 3.95, "layer_strain_when_freed_percent": {"least": 0.4, "greatest": 0.9}, "layer_spacing_in_the_crystal_Å": 6.86, "shortest_contact_between_layers_Å": 3.77}, "ground_state": {"method": "r²SCAN+U+rVV10", "program": "dft", "energy_above_hull_meV_per_atom": 79, "magnetic_order": "antiferromagnetic"}, "notes_on_the_results": {"notes": ["The layer's gap comes out indirect, with its valence top at k = (0, 0.5) and its conduction bottom at k = (0.5, 0), but by under 0.1 eV, too little for the method to settle.", "In HSE06, by the DFT code, at the same positions and without spin–orbit coupling, the layer's gap is 0.38 eV. The crystal's gap in HSE06 is zero.", "In the DFT code's r²SCAN+U+rVV10, the layer's gap is none, or under 0.05 eV, with spin–orbit coupling and 0.06 eV without. The run with the coupling was started with the spins along the layer's normal. The coupling may have inverted the bands, which wasn't tested.", "The cell given is the layer's magnetic one, with 2 times the area of its chemical cell.", "The shortest contact between the crystal's layers is Tl–I, which may be partly a chemical bond, unlike those in the van der Waals crystals of our tests.", "The remaining notes are on the crystal's structure and ground state.", "The crystal's relaxation moved far from the starting structure.", "The crystal comes out as a metal with its U, which suits insulators: a U favours moments, and an order of charges or orbitals that would open a gap can be missed."]}, "run_times": {"this_property": ["r²SCAN+U+rVV10 single point, 12 runs (18 atoms, spin-polarised): from 59 s (40 k-points, cell with vacuum) to 8.3 min (400 k-points) on 16 vCPUs (Intel Xeon), summing to 41 min.", "r²SCAN+U+rVV10 relaxation in a fixed cell, 5 runs (18 atoms, 40 k-points, spin-polarised, cell with vacuum): from 76 s (4 steps) to 2.5 min (7 steps) on 16 vCPUs (Intel Xeon), summing to 9.5 min.", "r²SCAN+U+rVV10 single point with band energies, 5 runs (18 atoms, spin-polarised, cell with vacuum): from 67 s (24 k-points, bands at 12 k-points) to 5.0 min (40 k-points, bands at 107 k-points) on 16 vCPUs (Intel Xeon), summing to 15 min.", "HSE06 single point with band energies, 5 runs (18 atoms, spin-polarised): from 48 s (4 k-points, bands at 3 k-points, cell with vacuum) to 1.9 min (4 k-points, bands at 10 k-points, cell with vacuum) on 32 vCPUs, summing to 6.2 min.", "PBEsol+U single point, 4 runs (18 atoms, spin-polarised): from 6 s (6 k-points) to 15 s (4 k-points, cell with vacuum) on 4 vCPUs (AMD EPYC), summing to 40 s.", "PBEsol+U search for the lowest filling of the orbitals, 2 runs (18 atoms, spin-polarised, light settings): 6 s (6 k-points) and 17 s (4 k-points, cell with vacuum) on 4 vCPUs (AMD EPYC).", "r²SCAN+U+rVV10+SOC single point with band energies (18 atoms, 24 k-points, bands at 12 k-points, cell with vacuum): 6.2 min on 16 vCPUs (Intel Xeon).", "Together these used 22 vCPU-hours."]}}